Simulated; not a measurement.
{"series": "A molecule breaks one of a surface atom's bonds (the proton's relay: none; the surface: β-Si₃N₄(10-10) with 4.5 NH₂ and 4.5 NH per nm²; the site: 1; the bond: to *N (a back bond); the atom's end groups: F₃; the atom's bonds to the solid: 1; the earlier steps: 2 × HF)", "what_changes": "the etchant", "about": "These values are gathered from the members' own records, and the series may have further members that aren't given here. A pair of members is compared in the methods that have both. The methods disagree on it if two put it in opposite orders, each by more than any stated margin, and it's otherwise too close to tell if one is within that margin. Signs are counted likewise. A percentage is null where the mean size is within the margin. Agreement between methods doesn't show that they're right.", "quantities": [{"quantity": "the barrier from the lowest earlier minimum on the surface to the saddle, in eV", "methods_and_checks": [{"for": ["HCl"], "about": "Plane-wave PAW DFT on slabs in VASP 6.6.1, with no zero-point terms. A learned potential proposed the structures, r²SCAN+rVV10 converged them, and any other method is a single point on those. Where 17 saddles from the same search were set against experiments, mostly for small molecules on silicon and metals, r²SCAN+rVV10's energy from the gas was off by 0.38 eV on average (70% of their mean size), and too low in 16. Against seven measured activation energies of eliminations from silanes, halodisilanes and germanes in the gas, r²SCAN+rVV10 with zero-point terms was off by 0.18 eV on average (8%), and missed our mark on the changes between like reactions (0.28 eV off, or about 100% of their mean size). On those molecules ωB97M-V (7%) and CCSD(T) (5%) met our marks. The highest step of one atom's removal didn't predict the measured activation energies of eight whole etches of Si and SiO₂, and missed our mark. Three of those, all by halogens or their atoms, had a stage for which no path to a stable product was found, and the other five were off by 0.8 eV on average (about 80%). These checks, and any counts of repeated searches, are from calculations in our DFT code, another code. The quickest 26 of 28 steps that were searched afresh in both codes had the same sort of outcome, though in one a search found only a part of the path. Their r²SCAN+rVV10 barriers and other energies differed by a mean 0.018 eV (under 2%), and by at most 0.05 eV but for two reaction energies (0.13 and 0.28 eV), whose searches probably found different products. The other 2 weren't compared. RPBE has no dispersion term, so can put a state that dispersion binds, as it does a large adsorbed molecule, far too high. The methods' agreement is therefore also counted without it."}, {"for": ["HF", "H₂O"], "about": "Plane-wave PAW DFT on slabs in VASP 6.6.1, with no zero-point terms. A learned potential proposed the structures, r²SCAN+rVV10 converged them, and any other method is a single point on those. Where 17 saddles from the same search were set against experiments, mostly for small molecules on silicon and metals, r²SCAN+rVV10's energy from the gas was off by 0.38 eV on average (70% of their mean size), and too low in 16. Against seven measured activation energies of eliminations from silanes, halodisilanes and germanes in the gas, r²SCAN+rVV10 with zero-point terms was off by 0.18 eV on average (8%), and missed our mark on the changes between like reactions (0.28 eV off, or about 100% of their mean size). On those molecules ωB97M-V (7%) and CCSD(T) (5%) met our marks. The highest step of one atom's removal didn't predict the measured activation energies of eight whole etches of Si and SiO₂, and missed our mark. Three of those, all by halogens or their atoms, had a stage for which no path to a stable product was found, and the other five were off by 0.8 eV on average (about 80%). These checks, and any counts of repeated searches, are from calculations in our DFT code, another code. The quickest 26 of 28 steps that were searched afresh in both codes had the same sort of outcome, though in one a search found only a part of the path. Their r²SCAN+rVV10 barriers and other energies differed by a mean 0.018 eV (under 2%), and by at most 0.05 eV but for two reaction energies (0.13 and 0.28 eV), whose searches probably found different products. The other 2 weren't compared. RPBE has no dispersion term, so can put a state that dispersion binds, as it does a large adsorbed molecule, far too high. The methods' agreement is therefore also counted without it. A value “on a cluster” is a hybrid's on the slab, corrected to the named method on a cluster that is cut from it, and so isn't independent of that hybrid's."}], "members": [{"member": "HCl", "note": "No path was found."}, {"member": "HF", "r²SCAN+rVV10": 1.1, "CCSD(T) on a cluster": 1.27, "HSE06-D3(BJ)": 1.21, "rev-vdW-DF2": 1.13, "RPBE": 1.31, "ωB97M-V on a cluster": 1.19}, {"member": "H₂O", "note": "Its own record lists a doubt.", "r²SCAN+rVV10": 0.78, "CCSD(T) on a cluster": 0.94, "HSE06-D3(BJ)": 0.9, "rev-vdW-DF2": 0.77, "RPBE": 0.86, "ωB97M-V on a cluster": 0.91}], "agreement": {"margin": 0.03, "all methods but CCSD(T) on a cluster and RPBE and ωB97M-V on a cluster": {"on_each_member's_sign": {"agree": 2, "disagree": 0}, "on_each_pair's_order": {"agree": 1, "disagree": 0}}, "all methods": {"on_each_member's_sign": {"agree": 2, "disagree": 0}, "on_each_pair's_order": {"agree": 1, "disagree": 0}}, "HSE06-D3(BJ) against r²SCAN+rVV10": {"on_each_member's_sign": {"agree": 2, "disagree": 0}, "on_each_pair's_order": {"agree": 1, "disagree": 0}, "mean_difference": 0.115, "mean_absolute_difference_as_percent_of_the_mean_size": 12.2, "mean_absolute_difference_in_changes_between_members_as_percent_of_their_mean_size": 3.1}, "rev-vdW-DF2 against r²SCAN+rVV10": {"on_each_member's_sign": {"agree": 2, "disagree": 0}, "on_each_pair's_order": {"agree": 1, "disagree": 0}, "mean_difference": 0.01, "mean_absolute_difference_as_percent_of_the_mean_size": 2.1, "mean_absolute_difference_in_changes_between_members_as_percent_of_their_mean_size": 12.5}, "CCSD(T) on a cluster against r²SCAN+rVV10": {"on_each_member's_sign": {"agree": 2, "disagree": 0}, "on_each_pair's_order": {"agree": 1, "disagree": 0}, "mean_difference": 0.165, "mean_absolute_difference_as_percent_of_the_mean_size": 17.6, "mean_absolute_difference_in_changes_between_members_as_percent_of_their_mean_size": 3.1}, "RPBE against r²SCAN+rVV10": {"on_each_member's_sign": {"agree": 2, "disagree": 0}, "on_each_pair's_order": {"agree": 1, "disagree": 0}, "mean_difference": 0.145, "mean_absolute_difference_as_percent_of_the_mean_size": 15.4, "mean_absolute_difference_in_changes_between_members_as_percent_of_their_mean_size": 40.6}, "ωB97M-V on a cluster against r²SCAN+rVV10": {"on_each_member's_sign": {"agree": 2, "disagree": 0}, "on_each_pair's_order": {"agree": 1, "disagree": 0}, "mean_difference": 0.11, "mean_absolute_difference_as_percent_of_the_mean_size": 11.7, "mean_absolute_difference_in_changes_between_members_as_percent_of_their_mean_size": 12.5}}}, {"quantity": "the largest rise on the whole way from the reactants to the products, any desorption included, in eV", "methods_and_checks": [{"for": ["HCl"], "about": "Plane-wave PAW DFT on slabs in VASP 6.6.1, with no zero-point terms. A learned potential proposed the structures, r²SCAN+rVV10 converged them, and any other method is a single point on those. Where 17 saddles from the same search were set against experiments, mostly for small molecules on silicon and metals, r²SCAN+rVV10's energy from the gas was off by 0.38 eV on average (70% of their mean size), and too low in 16. Against seven measured activation energies of eliminations from silanes, halodisilanes and germanes in the gas, r²SCAN+rVV10 with zero-point terms was off by 0.18 eV on average (8%), and missed our mark on the changes between like reactions (0.28 eV off, or about 100% of their mean size). On those molecules ωB97M-V (7%) and CCSD(T) (5%) met our marks. The highest step of one atom's removal didn't predict the measured activation energies of eight whole etches of Si and SiO₂, and missed our mark. Three of those, all by halogens or their atoms, had a stage for which no path to a stable product was found, and the other five were off by 0.8 eV on average (about 80%). These checks, and any counts of repeated searches, are from calculations in our DFT code, another code. The quickest 26 of 28 steps that were searched afresh in both codes had the same sort of outcome, though in one a search found only a part of the path. Their r²SCAN+rVV10 barriers and other energies differed by a mean 0.018 eV (under 2%), and by at most 0.05 eV but for two reaction energies (0.13 and 0.28 eV), whose searches probably found different products. The other 2 weren't compared. RPBE has no dispersion term, so can put a state that dispersion binds, as it does a large adsorbed molecule, far too high. The methods' agreement is therefore also counted without it."}, {"for": ["HF", "H₂O"], "about": "Plane-wave PAW DFT on slabs in VASP 6.6.1, with no zero-point terms. A learned potential proposed the structures, r²SCAN+rVV10 converged them, and any other method is a single point on those. Where 17 saddles from the same search were set against experiments, mostly for small molecules on silicon and metals, r²SCAN+rVV10's energy from the gas was off by 0.38 eV on average (70% of their mean size), and too low in 16. Against seven measured activation energies of eliminations from silanes, halodisilanes and germanes in the gas, r²SCAN+rVV10 with zero-point terms was off by 0.18 eV on average (8%), and missed our mark on the changes between like reactions (0.28 eV off, or about 100% of their mean size). On those molecules ωB97M-V (7%) and CCSD(T) (5%) met our marks. The highest step of one atom's removal didn't predict the measured activation energies of eight whole etches of Si and SiO₂, and missed our mark. Three of those, all by halogens or their atoms, had a stage for which no path to a stable product was found, and the other five were off by 0.8 eV on average (about 80%). These checks, and any counts of repeated searches, are from calculations in our DFT code, another code. The quickest 26 of 28 steps that were searched afresh in both codes had the same sort of outcome, though in one a search found only a part of the path. Their r²SCAN+rVV10 barriers and other energies differed by a mean 0.018 eV (under 2%), and by at most 0.05 eV but for two reaction energies (0.13 and 0.28 eV), whose searches probably found different products. The other 2 weren't compared. RPBE has no dispersion term, so can put a state that dispersion binds, as it does a large adsorbed molecule, far too high. The methods' agreement is therefore also counted without it. A value “on a cluster” is a hybrid's on the slab, corrected to the named method on a cluster that is cut from it, and so isn't independent of that hybrid's."}], "members": [{"member": "HCl", "note": "No path was found."}, {"member": "HF", "r²SCAN+rVV10": 1.1, "CCSD(T) on a cluster": 1.27, "HSE06-D3(BJ)": 1.21, "rev-vdW-DF2": 1.13, "RPBE": 1.31, "ωB97M-V on a cluster": 1.19}, {"member": "H₂O", "note": "Its own record lists a doubt.", "r²SCAN+rVV10": 1.09, "CCSD(T) on a cluster": 1.0, "HSE06-D3(BJ)": 1.1, "rev-vdW-DF2": 1.0, "RPBE": 0.86, "ωB97M-V on a cluster": 1.09}], "agreement": {"margin": 0.03, "all methods but CCSD(T) on a cluster and RPBE and ωB97M-V on a cluster": {"on_each_member's_sign": {"agree": 2, "disagree": 0}, "on_each_pair's_order": {"agree": 0, "disagree": 0, "too_close_to_tell": 1}}, "all methods": {"on_each_member's_sign": {"agree": 2, "disagree": 0}, "on_each_pair's_order": {"agree": 0, "disagree": 0, "too_close_to_tell": 1}}, "HSE06-D3(BJ) against r²SCAN+rVV10": {"on_each_member's_sign": {"agree": 2, "disagree": 0}, "on_each_pair's_order": {"agree": 0, "disagree": 0, "too_close_to_tell": 1}, "mean_difference": 0.06, "mean_absolute_difference_as_percent_of_the_mean_size": 5.5, "mean_absolute_difference_in_changes_between_members_as_percent_of_their_mean_size": null}, "rev-vdW-DF2 against r²SCAN+rVV10": {"on_each_member's_sign": {"agree": 2, "disagree": 0}, "on_each_pair's_order": {"agree": 0, "disagree": 0, "too_close_to_tell": 1}, "mean_difference": -0.03, "mean_absolute_difference_as_percent_of_the_mean_size": 5.5, "mean_absolute_difference_in_changes_between_members_as_percent_of_their_mean_size": null}, "CCSD(T) on a cluster against r²SCAN+rVV10": {"on_each_member's_sign": {"agree": 2, "disagree": 0}, "on_each_pair's_order": {"agree": 0, "disagree": 0, "too_close_to_tell": 1}, "mean_difference": 0.04, "mean_absolute_difference_as_percent_of_the_mean_size": 11.9, "mean_absolute_difference_in_changes_between_members_as_percent_of_their_mean_size": null}, "RPBE against r²SCAN+rVV10": {"on_each_member's_sign": {"agree": 2, "disagree": 0}, "on_each_pair's_order": {"agree": 0, "disagree": 0, "too_close_to_tell": 1}, "mean_difference": -0.01, "mean_absolute_difference_as_percent_of_the_mean_size": 20.1, "mean_absolute_difference_in_changes_between_members_as_percent_of_their_mean_size": null}, "ωB97M-V on a cluster against r²SCAN+rVV10": {"on_each_member's_sign": {"agree": 2, "disagree": 0}, "on_each_pair's_order": {"agree": 0, "disagree": 0, "too_close_to_tell": 1}, "mean_difference": 0.045, "mean_absolute_difference_as_percent_of_the_mean_size": 4.1, "mean_absolute_difference_in_changes_between_members_as_percent_of_their_mean_size": null}}}, {"quantity": "the saddle's energy from the gas, in eV", "methods_and_checks": [{"for": ["HCl"], "about": "Plane-wave PAW DFT on slabs in VASP 6.6.1, with no zero-point terms. A learned potential proposed the structures, r²SCAN+rVV10 converged them, and any other method is a single point on those. Where 17 saddles from the same search were set against experiments, mostly for small molecules on silicon and metals, r²SCAN+rVV10's energy from the gas was off by 0.38 eV on average (70% of their mean size), and too low in 16. Against seven measured activation energies of eliminations from silanes, halodisilanes and germanes in the gas, r²SCAN+rVV10 with zero-point terms was off by 0.18 eV on average (8%), and missed our mark on the changes between like reactions (0.28 eV off, or about 100% of their mean size). On those molecules ωB97M-V (7%) and CCSD(T) (5%) met our marks. The highest step of one atom's removal didn't predict the measured activation energies of eight whole etches of Si and SiO₂, and missed our mark. Three of those, all by halogens or their atoms, had a stage for which no path to a stable product was found, and the other five were off by 0.8 eV on average (about 80%). These checks, and any counts of repeated searches, are from calculations in our DFT code, another code. The quickest 26 of 28 steps that were searched afresh in both codes had the same sort of outcome, though in one a search found only a part of the path. Their r²SCAN+rVV10 barriers and other energies differed by a mean 0.018 eV (under 2%), and by at most 0.05 eV but for two reaction energies (0.13 and 0.28 eV), whose searches probably found different products. The other 2 weren't compared. RPBE has no dispersion term, so can put a state that dispersion binds, as it does a large adsorbed molecule, far too high. The methods' agreement is therefore also counted without it."}, {"for": ["HF", "H₂O"], "about": "Plane-wave PAW DFT on slabs in VASP 6.6.1, with no zero-point terms. A learned potential proposed the structures, r²SCAN+rVV10 converged them, and any other method is a single point on those. Where 17 saddles from the same search were set against experiments, mostly for small molecules on silicon and metals, r²SCAN+rVV10's energy from the gas was off by 0.38 eV on average (70% of their mean size), and too low in 16. Against seven measured activation energies of eliminations from silanes, halodisilanes and germanes in the gas, r²SCAN+rVV10 with zero-point terms was off by 0.18 eV on average (8%), and missed our mark on the changes between like reactions (0.28 eV off, or about 100% of their mean size). On those molecules ωB97M-V (7%) and CCSD(T) (5%) met our marks. The highest step of one atom's removal didn't predict the measured activation energies of eight whole etches of Si and SiO₂, and missed our mark. Three of those, all by halogens or their atoms, had a stage for which no path to a stable product was found, and the other five were off by 0.8 eV on average (about 80%). These checks, and any counts of repeated searches, are from calculations in our DFT code, another code. The quickest 26 of 28 steps that were searched afresh in both codes had the same sort of outcome, though in one a search found only a part of the path. Their r²SCAN+rVV10 barriers and other energies differed by a mean 0.018 eV (under 2%), and by at most 0.05 eV but for two reaction energies (0.13 and 0.28 eV), whose searches probably found different products. The other 2 weren't compared. RPBE has no dispersion term, so can put a state that dispersion binds, as it does a large adsorbed molecule, far too high. The methods' agreement is therefore also counted without it. A value “on a cluster” is a hybrid's on the slab, corrected to the named method on a cluster that is cut from it, and so isn't independent of that hybrid's."}], "members": [{"member": "HCl", "note": "No path was found."}, {"member": "HF", "r²SCAN+rVV10": 0.27, "CCSD(T) on a cluster": 0.51, "HSE06-D3(BJ)": 0.45, "rev-vdW-DF2": 0.33, "RPBE": 0.83, "ωB97M-V on a cluster": 0.42}, {"member": "H₂O", "note": "Its own record lists a doubt.", "r²SCAN+rVV10": 0.12, "CCSD(T) on a cluster": 0.34, "HSE06-D3(BJ)": 0.28, "rev-vdW-DF2": 0.15, "RPBE": 0.66, "ωB97M-V on a cluster": 0.29}], "agreement": {"margin": 0.03, "all methods but CCSD(T) on a cluster and RPBE and ωB97M-V on a cluster": {"on_each_member's_sign": {"agree": 2, "disagree": 0}, "on_each_pair's_order": {"agree": 1, "disagree": 0}}, "all methods": {"on_each_member's_sign": {"agree": 2, "disagree": 0}, "on_each_pair's_order": {"agree": 1, "disagree": 0}}, "HSE06-D3(BJ) against r²SCAN+rVV10": {"on_each_member's_sign": {"agree": 2, "disagree": 0}, "on_each_pair's_order": {"agree": 1, "disagree": 0}, "mean_difference": 0.17, "mean_absolute_difference_as_percent_of_the_mean_size": 87.2, "mean_absolute_difference_in_changes_between_members_as_percent_of_their_mean_size": 13.3}, "rev-vdW-DF2 against r²SCAN+rVV10": {"on_each_member's_sign": {"agree": 2, "disagree": 0}, "on_each_pair's_order": {"agree": 1, "disagree": 0}, "mean_difference": 0.045, "mean_absolute_difference_as_percent_of_the_mean_size": 23.1, "mean_absolute_difference_in_changes_between_members_as_percent_of_their_mean_size": 20.0}, "CCSD(T) on a cluster against r²SCAN+rVV10": {"on_each_member's_sign": {"agree": 2, "disagree": 0}, "on_each_pair's_order": {"agree": 1, "disagree": 0}, "mean_difference": 0.23, "mean_absolute_difference_as_percent_of_the_mean_size": 117.9, "mean_absolute_difference_in_changes_between_members_as_percent_of_their_mean_size": 13.3}, "RPBE against r²SCAN+rVV10": {"on_each_member's_sign": {"agree": 2, "disagree": 0}, "on_each_pair's_order": {"agree": 1, "disagree": 0}, "mean_difference": 0.55, "mean_absolute_difference_as_percent_of_the_mean_size": 282.1, "mean_absolute_difference_in_changes_between_members_as_percent_of_their_mean_size": 13.3}, "ωB97M-V on a cluster against r²SCAN+rVV10": {"on_each_member's_sign": {"agree": 2, "disagree": 0}, "on_each_pair's_order": {"agree": 1, "disagree": 0}, "mean_difference": 0.16, "mean_absolute_difference_as_percent_of_the_mean_size": 82.1, "mean_absolute_difference_in_changes_between_members_as_percent_of_their_mean_size": 13.3}}}, {"quantity": "the adsorption energy, in eV"}, {"quantity": "the reaction energy, in eV", "methods_and_checks": [{"for": ["HCl"], "about": "Plane-wave PAW DFT on slabs in VASP 6.6.1, with no zero-point terms. A learned potential proposed the structures, r²SCAN+rVV10 converged them, and any other method is a single point on those. Where 17 saddles from the same search were set against experiments, mostly for small molecules on silicon and metals, r²SCAN+rVV10's energy from the gas was off by 0.38 eV on average (70% of their mean size), and too low in 16. Against seven measured activation energies of eliminations from silanes, halodisilanes and germanes in the gas, r²SCAN+rVV10 with zero-point terms was off by 0.18 eV on average (8%), and missed our mark on the changes between like reactions (0.28 eV off, or about 100% of their mean size). On those molecules ωB97M-V (7%) and CCSD(T) (5%) met our marks. The highest step of one atom's removal didn't predict the measured activation energies of eight whole etches of Si and SiO₂, and missed our mark. Three of those, all by halogens or their atoms, had a stage for which no path to a stable product was found, and the other five were off by 0.8 eV on average (about 80%). These checks, and any counts of repeated searches, are from calculations in our DFT code, another code. The quickest 26 of 28 steps that were searched afresh in both codes had the same sort of outcome, though in one a search found only a part of the path. Their r²SCAN+rVV10 barriers and other energies differed by a mean 0.018 eV (under 2%), and by at most 0.05 eV but for two reaction energies (0.13 and 0.28 eV), whose searches probably found different products. The other 2 weren't compared. RPBE has no dispersion term, so can put a state that dispersion binds, as it does a large adsorbed molecule, far too high. The methods' agreement is therefore also counted without it."}, {"for": ["HF", "H₂O"], "about": "Plane-wave PAW DFT on slabs in VASP 6.6.1, with no zero-point terms. A learned potential proposed the structures, r²SCAN+rVV10 converged them, and any other method is a single point on those. Where 17 saddles from the same search were set against experiments, mostly for small molecules on silicon and metals, r²SCAN+rVV10's energy from the gas was off by 0.38 eV on average (70% of their mean size), and too low in 16. Against seven measured activation energies of eliminations from silanes, halodisilanes and germanes in the gas, r²SCAN+rVV10 with zero-point terms was off by 0.18 eV on average (8%), and missed our mark on the changes between like reactions (0.28 eV off, or about 100% of their mean size). On those molecules ωB97M-V (7%) and CCSD(T) (5%) met our marks. The highest step of one atom's removal didn't predict the measured activation energies of eight whole etches of Si and SiO₂, and missed our mark. Three of those, all by halogens or their atoms, had a stage for which no path to a stable product was found, and the other five were off by 0.8 eV on average (about 80%). These checks, and any counts of repeated searches, are from calculations in our DFT code, another code. The quickest 26 of 28 steps that were searched afresh in both codes had the same sort of outcome, though in one a search found only a part of the path. Their r²SCAN+rVV10 barriers and other energies differed by a mean 0.018 eV (under 2%), and by at most 0.05 eV but for two reaction energies (0.13 and 0.28 eV), whose searches probably found different products. The other 2 weren't compared. RPBE has no dispersion term, so can put a state that dispersion binds, as it does a large adsorbed molecule, far too high. The methods' agreement is therefore also counted without it. A value “on a cluster” is a hybrid's on the slab, corrected to the named method on a cluster that is cut from it, and so isn't independent of that hybrid's."}], "members": [{"member": "HCl", "r²SCAN+rVV10": 0.13, "HSE06-D3(BJ)": 0.22, "rev-vdW-DF2": 0.11, "RPBE": -0.58}, {"member": "HF", "r²SCAN+rVV10": -0.4, "CCSD(T) on a cluster": -0.44, "HSE06-D3(BJ)": -0.24, "rev-vdW-DF2": -0.38, "RPBE": -1.07, "ωB97M-V on a cluster": -0.31}, {"member": "H₂O", "note": "Its own record lists a doubt.", "r²SCAN+rVV10": -0.05, "CCSD(T) on a cluster": -0.08, "HSE06-D3(BJ)": 0.07, "rev-vdW-DF2": -0.05, "RPBE": -0.71, "ωB97M-V on a cluster": 0.02}], "agreement": {"margin": 0.03, "all methods but RPBE and CCSD(T) on a cluster and ωB97M-V on a cluster": {"on_each_member's_sign": {"agree": 2, "disagree": 1}, "on_each_pair's_order": {"agree": 3, "disagree": 0}}, "all methods": {"on_each_member's_sign": {"agree": 1, "disagree": 2}, "on_each_pair's_order": {"agree": 3, "disagree": 0}}, "HSE06-D3(BJ) against r²SCAN+rVV10": {"on_each_member's_sign": {"agree": 2, "disagree": 1}, "on_each_pair's_order": {"agree": 3, "disagree": 0}, "mean_difference": 0.123, "mean_absolute_difference_as_percent_of_the_mean_size": 63.8, "mean_absolute_difference_in_changes_between_members_as_percent_of_their_mean_size": 13.2}, "rev-vdW-DF2 against r²SCAN+rVV10": {"on_each_member's_sign": {"agree": 3, "disagree": 0}, "on_each_pair's_order": {"agree": 3, "disagree": 0}, "mean_difference": 0.0, "mean_absolute_difference_as_percent_of_the_mean_size": 6.9, "mean_absolute_difference_in_changes_between_members_as_percent_of_their_mean_size": 7.5}, "RPBE against r²SCAN+rVV10": {"on_each_member's_sign": {"agree": 2, "disagree": 1}, "on_each_pair's_order": {"agree": 3, "disagree": 0}, "mean_difference": -0.68, "mean_absolute_difference_as_percent_of_the_mean_size": 351.7, "mean_absolute_difference_in_changes_between_members_as_percent_of_their_mean_size": 9.4}, "CCSD(T) on a cluster against r²SCAN+rVV10": {"on_each_member's_sign": {"agree": 2, "disagree": 0}, "on_each_pair's_order": {"agree": 1, "disagree": 0}, "mean_difference": -0.035, "mean_absolute_difference_as_percent_of_the_mean_size": 15.6, "mean_absolute_difference_in_changes_between_members_as_percent_of_their_mean_size": 2.9}, "ωB97M-V on a cluster against r²SCAN+rVV10": {"on_each_member's_sign": {"agree": 1, "disagree": 0, "too_close_to_tell": 1}, "on_each_pair's_order": {"agree": 1, "disagree": 0}, "mean_difference": 0.08, "mean_absolute_difference_as_percent_of_the_mean_size": 35.6, "mean_absolute_difference_in_changes_between_members_as_percent_of_their_mean_size": 5.7}}}]}